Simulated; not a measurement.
{"formula": "CsReO4", "space_group": "Pnma", "property": "infrared spectrum", "method": {"name": "r²SCAN, from the harmonic vibrations at Γ and the Born charges", "program": "dft", "known_error": "In our tests of r²SCAN on 200 measured infrared and Raman lines of 41 crystals, half of the frequencies were within 1.6% and nine in ten within 7%, soft ones worst, but no intensity was compared with a measurement."}, "notes": ["By symmetry, the optical modes are 11Ag + 7B1g + 11B2g + 7B3g, seen in Raman spectra alone; 10B1u + 6B2u + 10B3u, seen in infrared spectra alone; and 7Au, seen in neither.", "Only a few kinds of bond are examined in naming a mode's motion, so it may also stretch others.", "The lines are at their harmonic, transverse frequencies. Stability away from Γ wasn't calculated. Intensities are areas, averaged over directions and for a mole of the formula as it's written. A relative one has the largest as 100, and is null where symmetry forbids the line. Brackets give the direction of the field that is absorbed. Only the main shares of the kinetic energy are given.", "The values leave out spin–orbit coupling.", "The remaining notes are on the crystal's structure and ground state.", "The gap in r²SCAN is typically 20 to 30% too narrow, by our tests."], "caution": "Some of these results are doubtful; see the notes after them.", "structure": {"cell": {"a": 5.719, "b": 6.04, "c": 14.295}, "sites": [["Cs", "4c", 0.0267, 0.25, 0.1286], ["Re", "4c", 0.4543, 0.25, 0.882], ["O", "4c", 0.1266, 0.25, 0.5187], ["O", "4c", 0.1615, 0.25, 0.9136], ["O", "8d", 0.0134, 0.0163, 0.6836]], "relaxed_in": "r²SCAN", "starting_structure": "a calculated one from the Materials Project"}, "values": {"infrared_active_lines": 26, "strongest_line_cm-1": 930, "its_intensity_km_per_mol": 494, "total_intensity_km_per_mol": 1643, "highest_polar_longitudinal_frequency_cm-1": 1002, "lines": [{"frequency_cm-1": 20, "symmetry": "B1g", "relative_intensity": null, "raman_active": true, "kinetic_energy": "Re 50%, Cs 34%, O 16%", "motion": "shifts ReO₄ groups"}, {"frequency_cm-1": 23, "symmetry": "Au", "relative_intensity": null, "raman_active": false, "kinetic_energy": "Re 53%, O 26%, Cs 21%", "motion": "shifts ReO₄ groups"}, {"frequency_cm-1": 24, "symmetry": "B1u (∥ c)", "relative_intensity": 0, "raman_active": false, "kinetic_energy": "Re 54%, Cs 24%, O 22%", "motion": "shifts ReO₄ groups"}, {"frequency_cm-1": 27, "symmetry": "B3g", "relative_intensity": null, "raman_active": true, "kinetic_energy": "Re 51%, O 29%, Cs 20%", "motion": "shifts ReO₄ groups"}, {"frequency_cm-1": 31, "symmetry": "B3u (∥ a)", "relative_intensity": 1, "raman_active": false, "kinetic_energy": "O 40%, Cs 32%, Re 28%"}, {"frequency_cm-1": 34, "symmetry": "Ag", "relative_intensity": null, "raman_active": true, "kinetic_energy": "Cs 59%, Re 31%"}, {"frequency_cm-1": 36, "symmetry": "Ag", "relative_intensity": null, "raman_active": true, "kinetic_energy": "Re 64%, O 21%", "motion": "shifts ReO₄ groups"}, {"frequency_cm-1": 42, "symmetry": "B2g", "relative_intensity": null, "raman_active": true, "kinetic_energy": "Re 48%, Cs 34%, O 18%", "motion": "shifts ReO₄ groups"}, {"frequency_cm-1": 46, "symmetry": "Au", "relative_intensity": null, "raman_active": false, "kinetic_energy": "Cs 61%, O 26%"}, {"frequency_cm-1": 46, "symmetry": "B2u (∥ b)", "relative_intensity": 2, "raman_active": false, "kinetic_energy": "O 61%, Cs 29%"}, {"frequency_cm-1": 51, "symmetry": "B3g", "relative_intensity": null, "raman_active": true, "kinetic_energy": "Cs 66%, O 21%"}, {"frequency_cm-1": 51, "symmetry": "B1u (∥ c)", "relative_intensity": 1, "raman_active": false, "kinetic_energy": "Cs 69%, O 19%"}, {"frequency_cm-1": 53, "symmetry": "B3u (∥ a)", "relative_intensity": 0, "raman_active": false, "kinetic_energy": "Re 46%, Cs 34%, O 20%", "motion": "shifts ReO₄ groups"}, {"frequency_cm-1": 53, "symmetry": "B1g", "relative_intensity": null, "raman_active": true, "kinetic_energy": "O 56%, Cs 33%"}, {"frequency_cm-1": 55, "symmetry": "B2g", "relative_intensity": null, "raman_active": true, "kinetic_energy": "Re 50%, Cs 33%, O 17%", "motion": "shifts ReO₄ groups"}, {"frequency_cm-1": 60, "symmetry": "B2g", "relative_intensity": null, "raman_active": true, "kinetic_energy": "Cs 53%, Re 35%"}, {"frequency_cm-1": 62, "symmetry": "Ag", "relative_intensity": null, "raman_active": true, "kinetic_energy": "Cs 54%, Re 34%"}, {"frequency_cm-1": 65, "symmetry": "Au", "relative_intensity": null, "raman_active": false, "kinetic_energy": "O 94%", "motion": "turns ReO₄ groups"}, {"frequency_cm-1": 73, "symmetry": "B2g", "relative_intensity": null, "raman_active": true, "kinetic_energy": "Cs 70%, Re 19%"}, {"frequency_cm-1": 74, "symmetry": "B3g", "relative_intensity": null, "raman_active": true, "kinetic_energy": "O 89%", "motion": "turns ReO₄ groups"}, {"frequency_cm-1": 76, "symmetry": "B3u (∥ a)", "relative_intensity": 4, "raman_active": false, "kinetic_energy": "Cs 61%, Re 22%, O 18%"}, {"frequency_cm-1": 78, "symmetry": "B1u (∥ c)", "relative_intensity": 3, "raman_active": false, "kinetic_energy": "Cs 65%, Re 27%"}, {"frequency_cm-1": 78, "symmetry": "Ag", "relative_intensity": null, "raman_active": true, "kinetic_energy": "Cs 60%, O 22%, Re 19%"}, {"frequency_cm-1": 81, "symmetry": "B2u (∥ b)", "relative_intensity": 0, "raman_active": false, "kinetic_energy": "O 98%", "motion": "turns ReO₄ groups"}, {"frequency_cm-1": 83, "symmetry": "B1g", "relative_intensity": null, "raman_active": true, "kinetic_energy": "O 64%, Cs 24%", "motion": "turns ReO₄ groups"}, {"frequency_cm-1": 85, "symmetry": "B2u (∥ b)", "relative_intensity": 3, "raman_active": false, "kinetic_energy": "O 51%, Cs 34%"}, {"frequency_cm-1": 91, "symmetry": "B3u (∥ a)", "relative_intensity": 0, "raman_active": false, "kinetic_energy": "O 55%, Cs 39%"}, {"frequency_cm-1": 91, "symmetry": "Ag", "relative_intensity": null, "raman_active": true, "kinetic_energy": "O 85%", "motion": "turns ReO₄ groups"}, {"frequency_cm-1": 92, "symmetry": "B1g", "relative_intensity": null, "raman_active": true, "kinetic_energy": "O 89%", "motion": "turns ReO₄ groups"}, {"frequency_cm-1": 99, "symmetry": "B1u (∥ c)", "relative_intensity": 0, "raman_active": false, "kinetic_energy": "O 85%", "motion": "turns ReO₄ groups"}, {"frequency_cm-1": 100, "symmetry": "Au", "relative_intensity": null, "raman_active": false, "kinetic_energy": "O 81%", "motion": "turns ReO₄ groups"}, {"frequency_cm-1": 102, "symmetry": "B2g", "relative_intensity": null, "raman_active": true, "kinetic_energy": "O 90%", "motion": "turns ReO₄ groups"}, {"frequency_cm-1": 103, "symmetry": "B3g", "relative_intensity": null, "raman_active": true, "kinetic_energy": "O 85%", "motion": "turns ReO₄ groups"}, {"frequency_cm-1": 315, "symmetry": "Au", "relative_intensity": null, "raman_active": false, "kinetic_energy": "O 86%", "motion": "bends ReO₄ groups"}, {"frequency_cm-1": 315, "symmetry": "B2u (∥ b)", "relative_intensity": 7, "raman_active": false, "kinetic_energy": "O 86%", "motion": "bends ReO₄ groups"}, {"frequency_cm-1": 326, "symmetry": "B1u (∥ c)", "relative_intensity": 7, "raman_active": false, "kinetic_energy": "O 85%", "motion": "bends ReO₄ groups"}, {"frequency_cm-1": 326, "symmetry": "B3u (∥ a)", "relative_intensity": 5, "raman_active": false, "kinetic_energy": "O 86%", "motion": "bends ReO₄ groups"}, {"frequency_cm-1": 329, "symmetry": "Ag", "relative_intensity": null, "raman_active": true, "kinetic_energy": "O 87%", "motion": "bends ReO₄ groups"}, {"frequency_cm-1": 335, "symmetry": "B1g", "relative_intensity": null, "raman_active": true, "kinetic_energy": "O 95%", "motion": "bends ReO₄ groups"}, {"frequency_cm-1": 336, "symmetry": "B2g", "relative_intensity": null, "raman_active": true, "kinetic_energy": "O 88%", "motion": "bends ReO₄ groups"}, {"frequency_cm-1": 337, "symmetry": "Ag", "relative_intensity": null, "raman_active": true, "kinetic_energy": "O 97%", "motion": "bends ReO₄ groups"}, {"frequency_cm-1": 339, "symmetry": "B3g", "relative_intensity": null, "raman_active": true, "kinetic_energy": "O 92%", "motion": "bends ReO₄ groups"}, {"frequency_cm-1": 340, "symmetry": "B2u (∥ b)", "relative_intensity": 0, "raman_active": false, "kinetic_energy": "O 100%", "motion": "bends ReO₄ groups"}, {"frequency_cm-1": 340, "symmetry": "B2g", "relative_intensity": null, "raman_active": true, "kinetic_energy": "O 98%", "motion": "bends ReO₄ groups"}, {"frequency_cm-1": 341, "symmetry": "B1u (∥ c)", "relative_intensity": 2, "raman_active": false, "kinetic_energy": "O 89%", "motion": "bends ReO₄ groups"}, {"frequency_cm-1": 341, "symmetry": "Ag", "relative_intensity": null, "raman_active": true, "kinetic_energy": "O 89%", "motion": "bends ReO₄ groups"}, {"frequency_cm-1": 341, "symmetry": "B3u (∥ a)", "relative_intensity": 0, "raman_active": false, "kinetic_energy": "O 91%", "motion": "bends ReO₄ groups"}, {"frequency_cm-1": 343, "symmetry": "B2g", "relative_intensity": null, "raman_active": true, "kinetic_energy": "O 89%", "motion": "bends ReO₄ groups"}, {"frequency_cm-1": 344, "symmetry": "Au", "relative_intensity": null, "raman_active": false, "kinetic_energy": "O 99%", "motion": "bends ReO₄ groups"}, {"frequency_cm-1": 346, "symmetry": "B3g", "relative_intensity": null, "raman_active": true, "kinetic_energy": "O 95%", "motion": "bends ReO₄ groups"}, {"frequency_cm-1": 347, "symmetry": "B1g", "relative_intensity": null, "raman_active": true, "kinetic_energy": "O 93%", "motion": "bends ReO₄ groups"}, {"frequency_cm-1": 347, "symmetry": "B3u (∥ a)", "relative_intensity": 0, "raman_active": false, "kinetic_energy": "O 95%", "motion": "bends ReO₄ groups"}, {"frequency_cm-1": 350, "symmetry": "B1u (∥ c)", "relative_intensity": 0, "raman_active": false, "kinetic_energy": "O 98%", "motion": "bends ReO₄ groups"}, {"frequency_cm-1": 914, "symmetry": "Ag", "relative_intensity": null, "raman_active": true, "kinetic_energy": "O 89%", "motion": "stretches Re–O antisymmetrically"}, {"frequency_cm-1": 915, "symmetry": "B3u (∥ a)", "relative_intensity": 97, "raman_active": false, "kinetic_energy": "O 89%", "motion": "stretches Re–O antisymmetrically"}, {"frequency_cm-1": 915, "symmetry": "Au", "relative_intensity": null, "raman_active": false, "kinetic_energy": "O 88%", "motion": "stretches Re–O antisymmetrically"}, {"frequency_cm-1": 916, "symmetry": "B3g", "relative_intensity": null, "raman_active": true, "kinetic_energy": "O 88%", "motion": "stretches Re–O antisymmetrically"}, {"frequency_cm-1": 917, "symmetry": "B2g", "relative_intensity": null, "raman_active": true, "kinetic_energy": "O 88%", "motion": "stretches Re–O antisymmetrically"}, {"frequency_cm-1": 917, "symmetry": "B1u (∥ c)", "relative_intensity": 1, "raman_active": false, "kinetic_energy": "O 89%", "motion": "stretches Re–O antisymmetrically"}, {"frequency_cm-1": 930, "symmetry": "B2u (∥ b)", "relative_intensity": 100, "raman_active": false, "kinetic_energy": "O 88%", "motion": "stretches Re–O antisymmetrically"}, {"frequency_cm-1": 930, "symmetry": "B1g", "relative_intensity": null, "raman_active": true, "kinetic_energy": "O 88%", "motion": "stretches Re–O antisymmetrically"}, {"frequency_cm-1": 932, "symmetry": "B1u (∥ c)", "relative_intensity": 96, "raman_active": false, "kinetic_energy": "O 89%", "motion": "stretches Re–O antisymmetrically"}, {"frequency_cm-1": 940, "symmetry": "Ag", "relative_intensity": null, "raman_active": true, "kinetic_energy": "O 88%", "motion": "stretches Re–O antisymmetrically"}, {"frequency_cm-1": 950, "symmetry": "B2g", "relative_intensity": null, "raman_active": true, "kinetic_energy": "O 89%", "motion": "stretches Re–O antisymmetrically"}, {"frequency_cm-1": 966, "symmetry": "B3u (∥ a)", "relative_intensity": 0, "raman_active": false, "kinetic_energy": "O 89%", "motion": "stretches Re–O antisymmetrically"}, {"frequency_cm-1": 1001, "symmetry": "Ag", "relative_intensity": null, "raman_active": true, "kinetic_energy": "O 100%", "motion": "stretches Re–O symmetrically"}, {"frequency_cm-1": 1001, "symmetry": "B2g", "relative_intensity": null, "raman_active": true, "kinetic_energy": "O 100%", "motion": "stretches Re–O symmetrically"}, {"frequency_cm-1": 1001, "symmetry": "B3u (∥ a)", "relative_intensity": 1, "raman_active": false, "kinetic_energy": "O 100%", "motion": "stretches Re–O symmetrically"}, {"frequency_cm-1": 1001, "symmetry": "B1u (∥ c)", "relative_intensity": 0, "raman_active": false, "kinetic_energy": "O 100%", "motion": "stretches Re–O symmetrically"}]}, "ground_state": {"method": "r²SCAN", "program": "dft", "energy_above_hull_meV_per_atom": 0, "magnetic_order": "none"}, "notes_on_the_results": {"notes": ["The second strongest line, at 915 cm⁻¹, is 97% as strong as the strongest, so a small error could make them change places.", "The Born charges, as means over directions and each element's atoms, are 1.45 for Cs, 3.14 for Re and −1.15 for O. A line's dipole needn't follow from the mean Born charges, since their principal values run from −2.31 to −0.51 for O.", "The lowest vibration at Γ, at 20 cm⁻¹, is too near zero to tell whether the crystal would distort."]}, "run_times": {"this_property": ["r²SCAN DFPT Γ-point phonons, permittivity and Born charges with their ground state (24 atoms, 18 k-points, further k-points of its own for the field's response): 97 s on 4 vCPUs (AMD EPYC 9R45)."]}}